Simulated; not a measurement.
{"formula": "Cs3PtO2", "space_group": "Pnnm", "property": "a calculation that gave no result", "of": {"calculation": "a calculation of field gradients", "settings": {"element": "O", "spin_orbit": false}}, "method": {"name": "a calculation of field gradients, for the crystal as relaxed in r²SCAN+rVV10", "program": "dft"}, "notes": ["The remaining notes are on the crystal's structure and ground state.", "Without a U, the gap in r²SCAN+rVV10 of a compound with moments on an open d shell can be several times too narrow.", "The magnetic orders were compared without spin–orbit coupling, which is strong on Pt, and can change which is lowest.", "r²SCAN+rVV10 can choose the wrong magnetic order, or give one to a crystal that really has none."], "caution": "The crystal's structure or ground state is in some doubt; see the notes after the results.", "structure": {"cell": {"a": 6.224, "b": 11.477, "c": 4.733}, "sites": [["Cs", "2a", 0, 0, 0], ["Cs", "4g", 0.4173, 0.2291, 0], ["Pt", "2c", 0, 0.5, 0], ["O", "4g", 0.2373, 0.609, 0]], "relaxed_in": "r²SCAN+rVV10", "starting_structure": "a calculated one from the Open Quantum Materials Database"}, "ground_state": {"method": "r²SCAN+rVV10", "program": "dft", "energy_above_hull_meV_per_atom": 0, "magnetic_order": "antiferromagnetic", "kind_of_order_is_decided_in_this_method": false}, "notes_on_the_results": {"notes": ["The electrons settled in another state when they were calculated again.", "The remaining notes are on the crystal's structure and ground state.", "The magnetic order is undecided, since the lowest states are too close to rank with confidence.", "The gap depends on the order: in r²SCAN+rVV10 and on the same k-points, another state, with a net moment of 1.0 μB per formula unit, has a gap that is 0.15 eV narrower."]}, "run_times": {"this_calculation": ["r²SCAN+rVV10 single point with electric field gradients (24 atoms, 60 k-points, spin-polarised): 62 s on 16 vCPUs (Intel Xeon)."]}}